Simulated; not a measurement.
{"formula": "VPt3", "space_group": "I4/mmm", "property": "relaxed structure and ground state", "method": {"name": "r²SCAN", "program": "VASP 6.6.1", "in_general": "The crystal is relaxed with density functional theory in VASP, a plane-wave PAW code, using r²SCAN, a meta-GGA functional, with spin. DFT starts from a learned potential's guess (PET-MAD or PET-OMat) where that lies near the starting structure, and from the starting structure too where the guess goes far. A few collinear magnetic orders are tried wherever a moment survives, and the relaxation keeps the starting symmetry unless such an order lowers it. All this is at 0 K, for perfectly ordered crystals, without zero-point energy, spin–orbit coupling, a Hubbard U or long-range dispersion forces. VASP gives the energies, forces and stresses, and our own optimiser moves the atoms and the cell, with the stress corrected for the finite cutoff.", "caveats": ["In our tests r²SCAN made most magnetic metals' net moments too large, a few by over half. A weak moment can be several times too large, and even a large one may not be real."]}, "notes": ["In our tests r²SCAN made most magnetic metals' net moments too large, a few by over half. A weak moment can be several times too large, and even a large one may not be real."], "values": {"volume_Å3_per_atom": 14.74, "density_g_per_cm3": 17.92, "formation_energy_eV_per_atom": -0.522, "cohesive_energy_eV_per_atom": 5.92, "band_gap_eV": 0.0, "magnetic_order": "antiferromagnetic", "net_spin_moment_μB_per_formula_unit": 0.0, "largest_atomic_spin_moment_μB": 1.36}, "structure": {"cell": {"a": 3.86, "c": 7.914}, "sites": [["V", "2a", 0, 0, 0], ["Pt", "2b", 0, 0, 0.5], ["Pt", "4d", 0, 0.5, 0.25]], "relaxed_in": "r²SCAN", "starting_structure": "a measured one from the Crystallography Open Database", "before_relaxation": {"space_group": "I4/mmm", "cell": {"a": 3.861, "c": 7.824}, "sites": [["V", "2a", 0, 0, 0], ["Pt", "2b", 0, 0, 0.5], ["Pt", "4d", 0, 0.5, 0.25]]}}, "measured": ["Measured at an unlisted temperature: a = 3.861 Å and c = 7.824 Å (Dwight et al., Acta Crystallographica 14, 75, 1961; COD 2311011). The relaxed volume is 1.1% larger."], "notes_on_the_results": {"notes": ["Relaxed VPt₃: space group I4/mmm, 4 atoms in the primitive cell, 14.74 Å³ per atom, 17.92 g/cm³", "Neighbours: V has 12 Pt (4 at 2.73 and 8 at 2.76 Å) [cuboctahedron]. Pt1 has 4 V at 2.73 Å and 8 Pt at 2.76 Å [cuboctahedron]. Pt2 has 8 Pt (4 at 2.73 and 4 at 2.76 Å) and 4 V at 2.76 Å [cuboctahedron]. The shortest V–V distance is 3.86 Å.", "Formation energy: −0.522 eV per atom, from bcc V (space group Im-3m) and fcc Pt (space group Fm-3m).", "Cohesive energy: 5.92 eV per atom, from free atoms. The elements' own are V 4.65, Pt 5.65. These all leave out spin–orbit coupling, which usually lowers a free atom's energy more than a bound one's, and so would probably lower the crystal's cohesive energy by up to about 0.41 eV per atom.", "Magnetism: antiferromagnetic, with no net moment. Spins are opposed in all of the V–V pairs at 3.86 Å and in half at 4.81 Å. The spins form alternating (110) layers, 2.7 Å apart. The moments within atomic spheres, whose radii are about 0.4 of each atom's shortest bond and so grow with it, are V ±1.36, Pt1 ±0.10 μB.", "This is the lowest state found from five collinear starts. On the structure relaxed from parallel spins, rougher runs with fewer k-points give the states these energies in meV per V, by the share of V–V pairs that are opposed: this order (all at 3.86 Å and half at 4.80 Å), −14.1; parallel, 0; none at 3.86 Å and all at 4.80 Å, +4.7; half at 3.86 Å and half at 4.80 Å, +60. With each relaxed and with the full k-points, this state lies 17.9 meV per V below parallel spins. The list leaves out the state without moments, which lies at +104.", "Band gap (r²SCAN): none, so it is a metal. The density of states at the Fermi level, averaged over about 0.1 eV, is 0.73 per eV per atom."]}, "run_times": {"this_calculation": ["The learned potential PET-OMat, first guess at the structure, which DFT may not use (4 atoms): 9 s on 4 vCPUs (Intel Xeon).", "VASP, r²SCAN single point, 8 runs (light settings): from 64 s (4 atoms, 75 k-points, spin-polarised) to 5.7 min (8 atoms, 216 k-points, spin-polarised) on 4 vCPUs (AMD EPYC), summing to 20 min.", "VASP, r²SCAN single point, 3 runs (8 atoms, spin-polarised): from 4.5 min (256 k-points, light settings) to 18 min (1,000 k-points) on 16 vCPUs, summing to 30 min.", "The learned potential PET-OMat, finite-difference Hessian to precondition DFT's relaxation, 6 runs: from 7 s (4 atoms) to 10 s (8 atoms) on 4 vCPUs (Intel Xeon), summing to 51 s.", "VASP, r²SCAN relaxation, 4 runs (spin-polarised): from 2.0 min (4 atoms, 400 k-points, 2 steps) to 14 min (8 atoms, 192 k-points, 3 steps) on 16 vCPUs (AMD EPYC), summing to 24 min.", "VASP, r²SCAN relaxation, 2 runs (8 atoms, spin-polarised, 2 steps): 9.2 min (400 k-points) and 12 min (1,000 k-points) on 32 vCPUs (Intel Xeon).", "VASP, r²SCAN single point with band energies (8 atoms, 1,000 k-points, bands at 185 k-points, spin-polarised): 9.7 min on 32 vCPUs (Intel Xeon).", "Together these used 32 vCPU-hours."]}}